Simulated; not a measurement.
{"formula": "LiFe6Ge4", "space_group": "R-3m", "property": "surface energy and work function", "of": {"face": "(0 1 -1 2)", "termination": "half a plane of Li, with Fe at 0.80 Å beneath it as cut"}, "method": {"name": "r²SCAN on a slab", "program": "dft", "known_error": "In our r²SCAN tests on four faces of Fe and Ni, work functions were 0.25 to 1.0 eV too low, and Fe's mean surface energy matched measurement; other magnets' are untested."}, "notes": ["The slab was started in the crystal's magnetic order, and no other was tried at the face.", "The surface stress is rough: in our test on one face of a metal, it went from 0.8 to 1.9 N/m with the mesh and the thickness.", "The moments are sizes, for each element's outermost atoms, however deep those lie. Each is within a sphere whose radius is about 0.4 of its atom's shortest bond, so a change in that bond at the face changes the value by that alone.", "The cut leaves half of one plane on each side, and a face that ends in a whole plane can have very different values.", "The slab is bare and stoichiometric. A learned potential (PET-OMat) chose its cut and starting positions, from which r²SCAN relaxed it. A reconstruction may have been missed, and no other thickness was tried.", "The remaining notes are on the crystal's structure and ground state.", "r²SCAN can give a metal moments that are too large, or that the real one lacks, and can choose the wrong order."], "structure": {"cell": {"a": 5.043, "c": 19.687}, "sites": [["Li", "3a", 0, 0, 0], ["Fe", "18h", 0.1698, 0.8302, 0.2298], ["Ge", "6c", 0, 0, 0.1269], ["Ge", "6c", 0, 0, 0.3328]], "relaxed_in": "r²SCAN", "starting_structure": "a measured one from the Crystallography Open Database", "slab": {"atoms": 66, "thickness_A": 12.0, "surface_cell": {"a": 5.04, "b": 14.36, "gamma": 90.0}}}, "values": {"surface_energy_J_per_m2": 1.34, "work_function_eV": 4.16, "tensile_surface_stress_averaged_over_directions_N_per_m": 1.5, "outer_atoms_move_out_from_slab_middle_A": {"Li": -0.09}, "moment_within_spheres_of_topmost_atoms_μB": {"Fe": 2.84}, "their_moment_within_spheres_in_the_crystal_μB": {"Fe": 2.58}}, "ground_state": {"method": "r²SCAN", "program": "dft", "energy_above_hull_meV_per_atom": 0, "magnetic_order": "antiferromagnetic"}, "notes_on_the_results": {"notes": ["The cut breaks 16.6 Fe–Fe (2.47 to 2.87 Å), 16.6 Fe–Ge (2.50 to 2.56 Å) and 11.0 Li–Ge (2.50 to 2.91 Å) bonds per nm², for the two new faces together.", "Another cut of this face gives 1.36 J/m², as the mean of its two sides."]}, "run_times": {"this_property": ["The learned potential PET-OMat, first guess at the structure, which DFT may not use (22 atoms): 8 s on 4 vCPUs (Intel Xeon).", "The learned potential PET-OMat, screening and relaxations of candidate slabs, 3 runs (at most 96 atoms): from 43 s (1 face) to 3.1 min (7 faces) on 16 vCPUs, summing to 5.4 min.", "r²SCAN relaxation in a fixed cell, 4 runs (spin-polarised, cell with vacuum): from 33 s (22 atoms, 64 k-points, 5 steps) to 4.8 min (66 atoms, 24 k-points, 5 steps) on 16 vCPUs, summing to 12 min.", "r²SCAN single point, 4 runs (spin-polarised, cell with vacuum): from 28 s (22 atoms, 121 k-points) to 3.6 min (66 atoms, 44 k-points) on 16 vCPUs, summing to 10 min.", "r²SCAN single point (22 atoms, 605 k-points, spin-polarised): 2.0 min on 4 vCPUs (AMD EPYC 9R45).", "r²SCAN single point, 3 runs (spin-polarised): from 8 s (66 atoms, 55 k-points, cell with vacuum) to 9 s (22 atoms, 880 k-points) on one H100 GPU, summing to 24 s.", "r²SCAN relaxation in a fixed cell (66 atoms, 24 k-points, spin-polarised, cell with vacuum, 5 steps): 8 s on one H100 GPU.", "Together these used 7.6 vCPU-hours and 33 s of an H100.", "These runs were for 5 cuts of its faces together."]}}